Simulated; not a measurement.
{"formula": "InVF4", "space_group": "C2/c", "property": "magnetic ordering temperature, exchange couplings and magnons", "method": {"name": "r²SCAN+U (U = 1 eV on V) fit to collinear orders' energies, with a classical Monte Carlo", "program": "The DFT code and UppASD 6.0.2", "known_error": "On oxides and fluorides with a U it was mostly too low, and came within a quarter of the measured ordering temperature for 7 of 9 in our first test but only 1 of 11 in a second, where it gave 0.1 to 2 times the measured one, and it was far too high for a ferromagnetic iodide."}, "notes": ["These values belong to the calculated collinear order, which may well not be the real one, and another order would have others.", "The couplings are from the energies of collinear orders, with the relaxed crystal held. 16 runs were made, in cells of up to 24 atoms. The k-meshes have 30 to 60 points.", "The model leaves out anisotropy, which can hold a collinear order against a small gain.", "The Curie–Weiss temperature is much rougher than an ordering temperature, and can have the wrong sign where couplings compete.", "A coupling's neighbours are the number of such pairs that an atom of its first site has, on average.", "With the same couplings, quantum spins S would have mean-field and Curie–Weiss temperatures (S + 1)/S times as large as these classical ones.", "With a U the couplings and magnons may still be too strong. Classical spins order too low, which can hide that in the temperature.", "The remaining notes are on the crystal's structure and ground state.", "In our tests on five chlorides and bromides, the gap in r²SCAN with a U was up to 1.5 eV too narrow. We have tested no fluoride, whose gap may be several eV too narrow.", "r²SCAN+U can choose the wrong magnetic order, or give one to a crystal that really has none."], "caution": "Some of these results are doubtful; see the notes after them.", "structure": {"cell": {"a": 13.287, "b": 5.118, "c": 5.466, "beta": 107.52}, "sites": [["In", "4e", 0, 0.2329, 0.25], ["V", "4c", 0.25, 0.25, 0], ["F", "8f", 0.1106, 0.3847, 0.9284], ["F", "8f", 0.2089, 0.0555, 0.6817]], "relaxed_in": "r²SCAN+U (U = 1 eV on V)", "starting_structure": "a calculated one from the Alexandria database"}, "values": {"neel_temperature_K": null, "mean_field_temperature_K": null, "curie_weiss_temperature_K": -22, "model_keeps_the_order": false, "magnon_bandwidth_meV": null, "mean_spins_with_what_they_induce_μB": {"V": 2.0}, "chief_couplings": [{"pair": "V–V", "distance_Å": 3.74, "neighbours": 4, "spins": "opposed", "J_meV": -1.44}, {"pair": "V–V", "distance_Å": 6.38, "neighbours": 2, "spins": "opposed", "J_meV": 0.02}, {"pair": "V–V", "distance_Å": 7.49, "neighbours": 2, "spins": "parallel", "J_meV": 0.07}]}, "ground_state": {"method": "r²SCAN+U", "program": "dft", "energy_above_hull_meV_per_atom": 0, "magnetic_order": "antiferromagnetic"}, "notes_on_the_results": {"notes": ["They are fitted to E = −Σ J e·e over pairs of unit vectors, so a positive J favours parallel spins. There are 7 couplings, out to 7.5 Å, which take in those of longer bonds. Of the couplings, 4 are too small to tell from none, and taken as none. The fit misses the energies by 0.01 meV per spin, where those energies span 5.8 meV per spin.", "All of one atom's couplings add up to: V +5.87 meV. In such a sum each counts as positive where it favours this order. In the model, parallel spins lie 5.7 meV per spin above this order, with the structure held.", "Cooled in UppASD, the model ends in another collinear order, 0.04 meV per spin below this order. That gain is 1.4% of the cooled state's energy. In that state the V–V pairs at 6.38 Å that are opposed in this order have a mean cosine of +1.00.", "In a classical Monte Carlo (UppASD) the cooled state orders at 12 K, against 23 K in mean field. Since that state isn't the collinear order that was calculated, neither of its temperatures is given as a value. In one direction its order has next to no stiffness, since its layers or chains are hardly coupled or since couplings cancel, and a lone layer or chain of such spins never quite orders. So the Monte Carlo's figure is only an estimate: the temperature at which the order spreads across the finite sample that was simulated, or across one of its layers. Whether and where the real crystal orders would depend on its anisotropy and on quantum fluctuations, which are left out."]}, "run_times": {"this_property": ["r²SCAN+U single point, 2 runs (12 atoms, 60 k-points, spin-polarised): 18 to 23 s each on 4 vCPUs (AMD EPYC).", "r²SCAN+U single point, 14 runs (24 atoms, spin-polarised): from 7 s (32 k-points) to 19 s (36 k-points) on 16 vCPUs (AMD EPYC), summing to 3.3 min.", "UppASD, classical Heisenberg Monte Carlo temperature scan with the model's ground state (2 spins and 8 couplings per cell, supercells of some thousands of spins): 44 s on 16 vCPUs (AMD EPYC).", "Together these used 67 vCPU-minutes."]}}